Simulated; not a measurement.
{"series": "Knocking Si, kicked with any ligands of its own, off Si₀.₅Ge₀.₅(100)-(2×1), with one H on each dimer atom, along the normal, after a modification (added O)", "what_changes": "the coverage, and with it the site", "about": "These values are gathered from the members' own records, and the series may have further members that aren't given here. A pair of members is compared in the methods that have both. The methods disagree on it if two put it in opposite orders, each by more than any stated margin, and it's otherwise too close to tell if one is within that margin. Signs are counted likewise. A percentage is null where the mean size is within the margin. Agreement between methods doesn't show that they're right.", "quantities": [{"quantity": "the least kick that takes it off, in eV", "methods_and_checks": ["Molecular dynamics in r²SCAN in VASP, on few k-points, with each threshold found to within 3%. Where surfaces are compared, each has one site, chosen for its few bonds to the host, and beside a foreign atom if any is. It needn't be the easiest site. A group's atoms all get the same velocity, and the threshold for a recoil of just one of them could be quite different. A sample was searched again in other functionals. Three thresholds in r²SCAN were checked against electron-beam damage. A threshold's largest part is the energy to free an atom, which was checked by 24 elements' cohesive energies, without zero-point or spin–orbit terms. In r²SCAN those are a mean of 0.36 eV (6%) off, and the differences between elements 0.51 eV (25%), of which 94% have the right sign. The three thresholds meet the marks that were set beforehand, and those differences miss theirs, of 20%. Neither check has a surface of this sort, so it's unchecked."], "members": [{"member": "none: SiH from atom 52, with 3 bonds to Ge", "r²SCAN": 8.15}, {"member": "1 in the cell, or 0.8 per nm²: SiH from atom 70, with 3 bonds to Ge, O and Si", "r²SCAN": 11.5}, {"member": "2 in the cell, or 1.6 per nm²: SiH from atom 64, with 3 bonds to Ge and O", "note": "After a weaker kick it comes back while moving fast sideways, and might then bounce off.", "r²SCAN": 11.2}, {"member": "4 in the cell, or 3.3 per nm²: SiH from atom 70, with 3 bonds to Ge and O", "r²SCAN": 15.2}, {"member": "8 in the cell, or 6.5 per nm²: SiH from atom 70, with 3 bonds to O", "note": "SiHO leaves.", "r²SCAN": 18.9}, {"member": "16 in the cell, or 13.1 per nm²: Si(OH)₂ from atom 81, with 2 bonds to O", "note": "SiO(OH)₂ leaves. Its own record lists doubts.", "r²SCAN": 11.9}, {"member": "24 in the cell, or 19.6 per nm²: Si(OH) from atom 65, with 3 bonds to O", "note": "SiO(OH) leaves. Its own record lists doubts.", "r²SCAN": 17.2}]}, {"quantity": "the frozen removal energy, in eV", "methods_and_checks": ["In VASP, on few k-points. The energy to take the kicked atoms far away with every atom frozen, theirs and the slab's, as single points on the r²SCAN structure. The slab and the free atoms are each neutral, and each the lowest that a few starting spins led to. The other methods start from r²SCAN's electronic states, and only rVV10 has long-range dispersion. Nothing relaxes, so it's more than a desorption energy. It can't be measured."], "members": [{"member": "none: SiH from atom 52, with 3 bonds to Ge", "r²SCAN": 6.52, "r²SCAN+rVV10": 6.67, "PBEsol": 6.53, "RPBE": 5.66, "HSE06": 6.6}, {"member": "1 in the cell, or 0.8 per nm²: SiH from atom 70, with 3 bonds to Ge, O and Si", "r²SCAN": 8.25, "r²SCAN+rVV10": 8.4, "PBEsol": 8.11, "RPBE": 7.12, "HSE06": 8.44}, {"member": "2 in the cell, or 1.6 per nm²: SiH from atom 64, with 3 bonds to Ge and O", "r²SCAN": 8.14, "r²SCAN+rVV10": 8.29, "PBEsol": 7.97, "RPBE": 6.93, "HSE06": 8.33}, {"member": "4 in the cell, or 3.3 per nm²: SiH from atom 70, with 3 bonds to Ge and O", "r²SCAN": 10.91, "r²SCAN+rVV10": 11.06, "PBEsol": 10.57, "RPBE": 9.42, "HSE06": 11.23}, {"member": "8 in the cell, or 6.5 per nm²: SiH from atom 70, with 3 bonds to O", "r²SCAN": 14.42, "r²SCAN+rVV10": 14.57, "PBEsol": 14.08, "RPBE": 12.73, "HSE06": 14.69}, {"member": "16 in the cell, or 13.1 per nm²: Si(OH)₂ from atom 81, with 2 bonds to O", "note": "Its own record lists doubts.", "r²SCAN": 9.76, "r²SCAN+rVV10": 9.96, "PBEsol": 9.22, "RPBE": 8.14, "HSE06": 9.85}, {"member": "24 in the cell, or 19.6 per nm²: Si(OH) from atom 65, with 3 bonds to O", "note": "Its own record lists doubts.", "r²SCAN": 14.49, "r²SCAN+rVV10": 14.7, "PBEsol": 14.07, "RPBE": 12.64, "HSE06": 14.8}], "agreement": {"margin": 0.1, "all methods": {"on_each_member's_sign": {"agree": 7, "disagree": 0}, "on_each_pair's_order": {"agree": 20, "disagree": 0, "too_close_to_tell": 1}}, "r²SCAN+rVV10 against r²SCAN": {"on_each_member's_sign": {"agree": 7, "disagree": 0}, "on_each_pair's_order": {"agree": 20, "disagree": 0, "too_close_to_tell": 1}, "mean_difference": 0.166, "mean_absolute_difference_as_percent_of_the_mean_size": 1.6, "mean_absolute_difference_in_changes_between_members_as_percent_of_their_mean_size": 0.7}, "PBEsol against r²SCAN": {"on_each_member's_sign": {"agree": 7, "disagree": 0}, "on_each_pair's_order": {"agree": 20, "disagree": 0, "too_close_to_tell": 1}, "mean_difference": -0.277, "mean_absolute_difference_as_percent_of_the_mean_size": 2.7, "mean_absolute_difference_in_changes_between_members_as_percent_of_their_mean_size": 6.1}, "RPBE against r²SCAN": {"on_each_member's_sign": {"agree": 7, "disagree": 0}, "on_each_pair's_order": {"agree": 20, "disagree": 0, "too_close_to_tell": 1}, "mean_difference": -1.41, "mean_absolute_difference_as_percent_of_the_mean_size": 13.6, "mean_absolute_difference_in_changes_between_members_as_percent_of_their_mean_size": 11.5}, "HSE06 against r²SCAN": {"on_each_member's_sign": {"agree": 7, "disagree": 0}, "on_each_pair's_order": {"agree": 20, "disagree": 0, "too_close_to_tell": 1}, "mean_difference": 0.207, "mean_absolute_difference_as_percent_of_the_mean_size": 2.0, "mean_absolute_difference_in_changes_between_members_as_percent_of_their_mean_size": 3.2}}}]}